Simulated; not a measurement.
{"material": "amorphous SiO₂/largely crystalline HfO₂ with an oxide layer of 75% Th and 25% Ba", "family": "dipole layers between amorphous silica and largely crystalline hafnia", "design": {"dopant": "Th", "codopant": "Ba", "share": 25}, "added_cations_1e14_per_cm2": {"Ba": 1.81, "Th": 5.44}, "method": "Learned potentials made this structure. NEP89 quenched the two films, and PET-MAD relaxed them, and then, with every mass set to 25 u, melted the middle of the stack at 5000 K, held it at 3200 K for 4.5 ps, cooled it to 1400 K in 9 ps and then to 100 K, and relaxed it. r²SCAN at 500 eV (PAW, Γ point, dipole correction) then relaxed it for up to 12 steps, towards 0.12 eV/Å. Atoms tagged 0 stayed where the potentials put them, and those tagged 2 moved as one body. The undoped stacks' and crystalline oxides' values were calculated beforehand in the DFT code, with the same PAW files. A threshold shift is the vacuum step of a blank, which is the same stack with a layer of HfO₂, less this stack's.", "check_against_measurements": "This method missed its check: for six elements, differences between mean shifts were 0.32 V off, where 0.25 was allowed and predicting no change gives 0.44. That supports a large change's direction, and not its size. The other quantities are unchecked. No measured shift was compared for Ba. No measured shift was compared for Th.", "limits": "There is no silicon channel, gate metal or fixed charge, and the layer was put at the interface by hand. The potentials have no explicit long-range electrostatics. PET-MAD's energies favour large dipoles more than r²SCAN's do, so it probably exaggerates differences between layers. The slab's free faces can set its gap. The melt's height is fixed by an assumed volume for each oxide, which the added thickness mostly repeats.", "note": "This is one small glass. Its step scatters from glass to glass by 0.6 to 1.2 V, depending on the layer, so only the mean of many is a prediction. A state's shares are as the DFT code divides it among the atoms, and another division would give other shares.", "zero_of_the_shifts": "The blank only adds HfO₂ to HfO₂, which should shift nothing, yet its vacuum step lies 0.26 ± 0.05 V from that of the stack with no layer, for an unknown cause. So the zero of these shifts is unsure by about that much, and those from the blank were mostly more negative than the measured ones.", "threshold_shift_of_all_cells_V": {"mean": -0.793, "standard_error": 0.072, "cells": 128, "mean_from_the_stack_with_no_layer": -0.529}, "r2SCAN": {"vacuum_step_hafnia_less_silica_eV": -1.045, "slab_gap_eV": 4.352, "highest_filled_state_shares": {"Si": 0.0, "O": 0.96, "Hf": 0.04, "Th": 0.0, "Ba": 0.0}, "lowest_empty_state_shares": {"Si": 0.0, "O": 0.42, "Hf": 0.49, "Th": 0.09, "Ba": 0.0}, "threshold_shift_V": -0.428, "largest_force_left_eV_per_angstrom": 0.111, "dopants": {"Ba": {"effective_coordination_number": 8.04, "oxygen_bond_angstrom": 2.802, "share_of_its_oxygens_on_Si": 0.59, "share_of_its_oxygens_on_Hf": 0.71}, "Th": {"effective_coordination_number": 5.81, "oxygen_bond_angstrom": 2.345, "share_of_its_oxygens_on_Si": 0.37, "share_of_its_oxygens_on_Hf": 0.71}}, "Si_O_Si_bridges": 39, "oxygens_on_one_Si": 18, "O_O_bonds": 0}, "structure_from_the_learned_potentials": {"cell_angstrom": [10.5, 10.5, 30.0], "elements": "Si Si O O O O O Si O O Si O O O Si O O O Si O O Si Si O O O O Si O O O O Si O Si O Si O Si O O O O O Si O Si Si Si O O Si Si O O O O O O Si O O O O O Si O Si Si O Si O O O O Hf O Hf Hf Hf O O O O O O Hf Hf Hf O O O Hf Hf Hf O O O O O Hf O O O O Hf Hf O O Hf O Hf O O O Hf Hf O O O Hf Hf O O Hf O Hf Hf O Hf O Hf O O O O O O O O O O O O O O O Th Th O O O Th O O O O Ba O Th O O Th Th O Ba", "tags": "0001110101000000110010010001101100011110110111111000000001011011000101102221221221121121121221121121222211112222121212121211112221221111111122221111111111111111111111", "positions_angstrom": [[7.484, 8.54, 6.377], [7.099, 0.85, 6.366], [1.597, 6.34, 6.035], [6.164, 2.222, 11.457], [4.846, 4.721, 12.337], [4.953, 10.309, 11.936], [4.735, 9.194, 9.044], [1.316, 9.472, 11.192], [6.748, 2.186, 5.5], [1.542, 9.372, 12.789], [2.865, 2.581, 6.502], [6.34, 3.605, 7.61], [8.898, 7.745, 6.424], [1.711, 3.65, 6.066], [1.023, 4.974, 6.677], [5.766, 0.5, 7.266], [0.615, 6.748, 15.531], [9.486, 4.437, 13.704], [5.43, 6.338, 6.141], [4.28, 2.982, 5.862], [7.551, 0.364, 12.307], [6.027, 9.98, 8.516], [9.657, 0.68, 8.196], [10.091, 2.56, 11.595], [5.428, 6.012, 7.756], [2.886, 7.628, 7.992], [1.308, 4.886, 8.279], [5.031, 5.184, 10.815], [2.644, 8.886, 10.446], [9.919, 5.189, 6.485], [6.626, 0.203, 9.824], [4.331, 1.244, 17.006], [6.574, 5.019, 8.393], [10.076, 2.051, 8.99], [5.82, 3.424, 6.069], [1.718, 3.083, 10.259], [6.186, 0.633, 11.33], [9.447, 1.923, 17.124], [2.247, 6.521, 15.536], [6.456, 7.503, 5.711], [2.606, 7.998, 14.899], [8.284, 7.513, 10.254], [7.07, 8.876, 7.926], [9.975, 7.054, 13.269], [7.642, 9.615, 13.408], [6.348, 4.656, 9.95], [7.23, 7.112, 11.453], [3.603, 1.554, 15.583], [8.9, 5.963, 13.698], [3.097, 2.569, 8.102], [2.08, 8.963, 5.906], [1.762, 10.338, 6.736], [2.645, 7.499, 6.387], [8.332, 1.097, 7.386], [2.472, 10.2, 8.18], [7.482, 9.965, 5.566], [10.321, 6.966, 8.436], [1.022, 0.515, 10.716], [4.007, 6.961, 5.698], [9.64, 8.163, 9.54], [9.072, 1.939, 14.258], [2.395, 1.121, 5.982], [9.423, 9.726, 9.005], [3.69, 4.773, 9.859], [0.201, 0.15, 7.066], [9.241, 6.435, 7.314], [7.943, 5.784, 8.006], [0.474, 2.021, 10.384], [3.154, 8.936, 8.914], [5.351, 8.317, 17.976], [2.5, 3.895, 9.072], [5.884, 4.93, 5.413], [5.512, 4.237, 22.57], [5.514, 7.738, 22.564], [8.04, 0.744, 22.764], [8.162, 7.678, 20.402], [8.037, 7.742, 22.761], [4.256, 0.737, 24.147], [0.824, 7.76, 20.256], [9.505, 4.24, 24.159], [2.786, 7.734, 22.754], [6.448, 9.728, 14.491], [6.827, 6.173, 20.875], [0.265, 0.75, 22.566], [1.078, 2.616, 20.842], [9.207, 1.247, 19.83], [4.257, 4.235, 24.153], [8.851, 3.35, 15.587], [0.378, 8.56, 14.286], [5.545, 2.489, 24.527], [7.068, 8.358, 12.476], [0.261, 4.238, 22.576], [9.506, 7.74, 24.148], [5.321, 1.159, 18.656], [6.521, 5.063, 19.05], [3.106, 2.483, 24.582], [6.836, 9.12, 20.852], [1.062, 0.853, 18.47], [0.297, 9.492, 24.51], [4.332, 10.319, 19.645], [1.674, 9.488, 23.043], [0.263, 7.736, 22.566], [2.79, 0.74, 22.757], [3.107, 9.485, 24.568], [7.726, 6.736, 18.589], [0.486, 0.757, 20.43], [1.154, 2.743, 17.497], [2.842, 5.341, 14.625], [8.356, 5.995, 24.581], [9.509, 0.741, 24.151], [5.516, 0.748, 22.568], [1.67, 2.488, 23.056], [8.477, 3.964, 20.011], [5.545, 9.488, 24.515], [6.127, 2.972, 19.15], [6.922, 5.99, 23.053], [8.156, 2.448, 18.674], [8.037, 4.241, 22.773], [4.635, 5.678, 19.501], [3.107, 5.99, 24.579], [2.761, 5.443, 18.909], [6.924, 9.492, 23.051], [2.036, 1.916, 15.897], [1.628, 5.76, 20.769], [6.465, 7.41, 16.662], [0.348, 7.73, 18.266], [4.254, 7.735, 24.143], [1.669, 5.985, 23.055], [8.358, 9.491, 24.579], [10.358, 4.42, 20.55], [0.296, 5.992, 24.527], [6.921, 2.491, 23.058], [1.555, 9.55, 20.939], [8.314, 8.328, 16.756], [2.814, 3.55, 18.246], [0.487, 4.554, 18.636], [5.903, 5.53, 17.082], [9.715, 6.378, 20.544], [2.736, 7.621, 19.475], [9.126, 9.479, 13.936], [8.358, 2.49, 24.587], [5.545, 5.989, 24.519], [0.297, 2.487, 24.53], [2.786, 4.236, 22.77], [7.145, 0.676, 18.144], [0.4, 9.575, 16.036], [2.691, 6.318, 17.088], [9.69, 6.135, 17.226], [4.791, 8.19, 20.221], [7.772, 5.87, 12.429], [0.203, 4.012, 16.107], [5.369, 7.186, 14.95], [9.444, 9.98, 17.6], [7.038, 3.616, 14.516], [0.176, 8.41, 10.745], [8.094, 4.129, 17.434], [4.174, 2.801, 14.763], [1.415, 3.357, 13.619], [8.271, 6.091, 15.214], [4.47, 8.988, 13.637], [9.629, 9.096, 19.975], [5.666, 6.764, 10.993], [5.158, 4.807, 14.647], [8.033, 2.836, 12.529], [3.638, 0.127, 14.821], [2.714, 9.321, 17.351]]}, "structure_after_r2SCAN": {"cell_angstrom": [10.5, 10.5, 30.0], "elements": "Si Si O O O O O Si O O Si O O O Si O O O Si O O Si Si O O O O Si O O O O Si O Si O Si O Si O O O O O Si O Si Si Si O O Si Si O O O O O O Si O O O O O Si O Si Si O Si O O O O Hf O Hf Hf Hf O O O O O O Hf Hf Hf O O O Hf Hf Hf O O O O O Hf O O O O Hf Hf O O Hf O Hf O O O Hf Hf O O O Hf Hf O O Hf O Hf Hf O Hf O Hf O O O O O O O O O O O O O O O Th Th O O O Th O O O O Ba O Th O O Th Th O Ba", "tags": "0001110101000000110010010001101100011110110111111000000001011011000101102221221221121121121221121121222211112222121212121211112221221111111122221111111111111111111111", "positions_angstrom": [[7.484, 8.54, 6.377], [7.099, 0.85, 6.366], [1.597, 6.34, 6.035], [6.015, 2.382, 11.238], [4.707, 4.936, 12.24], [4.721, 10.523, 11.778], [4.735, 9.194, 9.044], [1.306, 9.508, 11.099], [6.748, 2.186, 5.5], [1.51, 9.482, 12.692], [2.865, 2.581, 6.502], [6.34, 3.605, 7.61], [8.898, 7.745, 6.424], [1.711, 3.65, 6.066], [1.023, 4.974, 6.677], [5.766, 0.5, 7.266], [0.444, 7.03, 15.354], [9.413, 4.586, 13.371], [5.43, 6.338, 6.141], [4.28, 2.982, 5.862], [7.282, 0.554, 12.307], [6.027, 9.98, 8.516], [9.657, 0.68, 8.196], [10.055, 2.507, 11.577], [5.428, 6.012, 7.756], [2.886, 7.628, 7.992], [1.308, 4.886, 8.279], [4.977, 5.292, 10.717], [2.651, 8.862, 10.443], [9.919, 5.189, 6.485], [6.603, 0.232, 9.81], [4.178, 1.55, 16.78], [6.574, 5.019, 8.393], [10.076, 2.051, 8.99], [5.82, 3.424, 6.069], [1.698, 3.116, 10.255], [6.004, 0.793, 11.224], [9.255, 2.294, 16.932], [2.069, 6.771, 15.389], [6.456, 7.503, 5.711], [2.468, 8.252, 14.806], [8.235, 7.604, 10.17], [7.07, 8.876, 7.926], [9.894, 7.225, 13.039], [7.433, 9.737, 13.297], [6.338, 4.707, 9.95], [7.094, 7.282, 11.304], [3.433, 1.799, 15.357], [8.842, 6.108, 13.438], [3.097, 2.569, 8.102], [2.08, 8.963, 5.906], [1.762, 10.338, 6.736], [2.645, 7.499, 6.387], [8.332, 1.097, 7.386], [2.472, 10.2, 8.18], [7.482, 9.965, 5.566], [10.321, 6.966, 8.436], [1.054, 0.527, 10.588], [4.007, 6.961, 5.698], [9.623, 8.186, 9.502], [8.834, 2.135, 14.178], [2.395, 1.121, 5.982], [9.404, 9.745, 8.987], [3.675, 4.814, 9.757], [0.201, 0.15, 7.066], [9.241, 6.435, 7.314], [7.943, 5.784, 8.006], [0.467, 2.032, 10.373], [3.154, 8.936, 8.914], [5.08, 8.718, 17.611], [2.49, 3.895, 9.054], [5.884, 4.93, 5.413], [5.184, 4.647, 22.283], [5.187, 8.148, 22.276], [7.712, 1.154, 22.477], [7.895, 8.104, 20.124], [7.709, 8.152, 22.474], [3.928, 1.147, 23.86], [0.559, 8.153, 19.957], [9.178, 4.65, 23.872], [2.458, 8.144, 22.467], [6.295, 9.748, 14.449], [6.528, 6.613, 20.59], [-0.063, 1.16, 22.279], [0.825, 3.018, 20.578], [8.922, 1.791, 19.709], [3.929, 4.646, 23.866], [8.691, 3.693, 15.344], [0.216, 8.766, 14.113], [5.218, 2.9, 24.24], [6.853, 8.56, 12.269], [-0.067, 4.648, 22.289], [9.178, 8.151, 23.861], [5.125, 1.469, 18.44], [6.293, 5.438, 18.777], [2.778, 2.893, 24.295], [6.547, 9.529, 20.561], [0.761, 1.168, 18.218], [-0.031, 9.902, 24.223], [4.083, 10.633, 19.388], [1.346, 9.898, 22.756], [-0.064, 8.146, 22.279], [2.462, 1.151, 22.47], [2.779, 9.896, 24.281], [7.426, 7.176, 18.316], [0.192, 1.161, 20.166], [0.941, 3.057, 17.244], [2.683, 5.621, 14.457], [8.028, 6.406, 24.294], [9.181, 1.152, 23.864], [5.188, 1.158, 22.281], [1.342, 2.898, 22.769], [8.156, 4.464, 19.678], [5.217, 9.899, 24.228], [5.882, 3.321, 18.873], [6.594, 6.4, 22.766], [7.905, 2.83, 18.407], [7.709, 4.651, 22.486], [4.392, 6.011, 19.226], [2.779, 6.4, 24.292], [2.506, 5.713, 18.734], [6.596, 9.902, 22.764], [1.87, 2.158, 15.704], [1.312, 6.133, 20.526], [6.239, 7.838, 16.353], [0.118, 8.142, 17.981], [3.926, 8.145, 23.856], [1.341, 6.395, 22.768], [8.03, 9.901, 24.292], [10.054, 4.797, 20.273], [-0.032, 6.402, 24.24], [6.594, 2.902, 22.771], [1.241, 9.94, 20.663], [8.17, 8.586, 16.408], [2.586, 3.84, 18.047], [0.253, 4.89, 18.393], [5.71, 5.919, 16.792], [9.439, 6.778, 20.2], [2.479, 7.949, 19.248], [8.954, 9.619, 13.704], [8.03, 2.9, 24.3], [5.217, 6.399, 24.232], [-0.03, 2.897, 24.243], [2.458, 4.647, 22.483], [6.953, 1.026, 17.88], [0.22, 9.913, 15.755], [2.465, 6.553, 16.934], [9.452, 6.469, 17.031], [4.539, 8.501, 19.93], [7.627, 6.075, 12.29], [0.067, 4.31, 15.853], [5.179, 7.373, 14.632], [9.214, 10.343, 17.248], [6.903, 3.877, 14.224], [0.182, 8.432, 10.681], [7.864, 4.478, 17.144], [3.989, 3.029, 14.512], [1.364, 3.622, 13.412], [8.271, 6.148, 14.979], [4.217, 9.159, 13.454], [9.328, 9.528, 19.642], [5.58, 6.879, 10.768], [5.017, 5.053, 14.541], [7.906, 2.945, 12.372], [3.48, 0.356, 14.633], [2.474, 9.692, 17.134]]}, "run_times": ["melt and quench of 2 cells with the learned potential PET-MAD, 64 runs (166 atoms): 2,287 to 4,981 s each on 4 vCPUs (AMD EPYC, Intel Xeon).", "r²SCAN relaxation, 128 runs (166 atoms): 161 to 1,592 s each on 16 vCPUs (AMD EPYC, Intel Xeon).", "HSE06 single point, 4 runs (166 atoms): 442 to 631 s each on 16 vCPUs (AMD EPYC)."]}